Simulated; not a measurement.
{"formula": "Fe10O9F11", "space_group": "P1", "property": "Bader charges", "method": {"name": "r²SCAN+U (U = 2.5 eV on Fe), with Bader's analysis of the density", "program": "our DFT code", "known_error": "In our tests on over 100 crystals, our DFT code's and VASP's mean charges of an element differed by 0.01 e in the median, and by about 0.3 e at most, in perchlorates, where our DFT code's match a calculation with all the electrons."}, "notes": ["Sites are numbered by element in the order of the structure's list, and are given only where an element's atoms differ by 0.05 e or more.", "A Bader charge is not an oxidation state: in a salt it's usually smaller, and in an alloy it also counts how the atoms share the space.", "Our own script averages the atoms' charges, and gives any maximum of the density on a bond between two like atoms of a non-metal or metalloid to those atoms.", "The remaining notes are on the crystal's structure and ground state.", "In our tests on five chlorides and bromides, the gap in r²SCAN with a U was up to 1.5 eV too narrow. We have tested no fluoride, whose gap may be several eV too narrow.", "r²SCAN+U can choose the wrong magnetic order, or give one to a crystal that really has none."], "structure": {"cell": {"a": 4.664, "b": 4.687, "c": 15.292, "alpha": 90.35, "beta": 90.36, "gamma": 91.61}, "sites": [["Fe", "1a", 0, 0, 0], ["Fe", "1a", -0.0001, 0.0018, 0.8035], ["Fe", "1a", 0.4117, 0.5091, 0.1038], ["Fe", "1a", 0.4124, 0.502, 0.9019], ["Fe", "1a", 0.416, 0.5151, 0.7006], ["Fe", "1a", 0.4393, 0.4749, 0.31], ["Fe", "1a", 0.4655, 0.5005, 0.4948], ["Fe", "1a", 0.9204, 0.9457, 0.6096], ["Fe", "1a", 0.9484, -0.0084, 0.4024], ["Fe", "1a", 0.9899, 0.0144, 0.195], ["O", "1a", 0.1392, 0.7971, 0.7039], ["O", "1a", 0.1532, 0.81, 0.1002], ["O", "1a", 0.1547, 0.8054, 0.9017], ["O", "1a", 0.251, 0.2904, 0.4048], ["O", "1a", 0.262, 0.3104, 0.0022], ["O", "1a", 0.2621, 0.3105, 0.2024], ["O", "1a", 0.2629, 0.3083, 0.8008], ["O", "1a", 0.6304, 0.6693, 0.6036], ["O", "1a", 0.6519, 0.6863, 0.4], ["F", "1a", 0.1444, 0.7817, 0.5118], ["F", "1a", 0.1604, 0.7973, 0.293], ["F", "1a", 0.2274, 0.2798, 0.6036], ["F", "1a", 0.656, 0.7068, 0.0013], ["F", "1a", 0.6523, 0.7051, 0.803], ["F", "1a", 0.6627, 0.7065, 0.1989], ["F", "1a", 0.7399, 0.179, 0.5137], ["F", "1a", 0.7439, 0.1874, 0.705], ["F", "1a", 0.7581, 0.2051, 0.0992], ["F", "1a", 0.7545, 0.1939, 0.291], ["F", "1a", 0.76, 0.2017, 0.9016]], "relaxed_in": "r²SCAN+U (U = 2.5 eV on Fe)", "starting_structure": "a calculated one from the Materials Project"}, "values": {"mean_charges_e": {"Fe": 1.95, "O": -1.2, "F": -0.79}, "charges_of_unlike_sites_e": {"Fe1": 1.98, "Fe2": 1.98, "Fe3": 1.99, "Fe4": 1.99, "Fe5": 2.0, "Fe6": 1.97, "Fe7": 1.97, "Fe8": 2.02, "Fe9": 1.57, "Fe10": 2.02}, "mean_basin_volumes_Å3": {"Fe": 7.9, "O": 13.2, "F": 12.4}}, "ground_state": {"method": "r²SCAN+U", "program": "our DFT code", "energy_above_hull_meV_per_atom": 23, "magnetic_order": "ferrimagnetic"}, "run_times": {"this_property": ["Our DFT code, r²SCAN+U single point with Bader charges (30 atoms, 112 k-points, spin-polarised): 3.6 min on 16 vCPUs (AMD EPYC)."]}}